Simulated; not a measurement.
{"material": "amorphous Sb₅₉Sn₆Se₃₅", "family": "selector and phase-change alloys", "design": {"base": "Sb", "second": "Sn", "second_percent": 6, "third": "Se", "third_percent": 35, "fourth": null, "fourth_percent": 0}, "nominal_atomic_percent": {"Sb": 59.0, "Se": 35.0, "Sn": 6.0}, "method": "One cell of this glass, which learned potentials quenched from the melt and DFT then relaxed. One cell's values scatter about the glass's. The melts were cooled under a load, which was chosen to bring six trial glasses near their measured densities. So fast a quench leaves more disorder than a real glass has, and the composition may really crystallise or unmix. VASP then calculated the cells in r²SCAN+rVV10 at one k-point, without spin. A learned potential proposes how the ions follow a strain or a field, and directions in which it slides are pinned. That can leave one cell's modulus a fifth too high. The moduli are Voigt's averages, an upper bound. Neighbours are counted within 0.4 Å of the sum of their covalent radii but not across four-membered rings, and their means are over the atoms. The mean bond length averages each kind of bond's median. The formation energy is from the elements' crystals and molecules, with no correction. The electrons' responses are plain r²SCAN's. The spectrum is of independent electrons on a finer mesh, with the empty bands raised by HSE06's shift. Tauc's line is fitted where α is 100,000 to 400,000 per cm. The index is at 1550 nm, from that spectrum alone. The index leaves out the defects' absorption, below the Tauc gap or under 0.25 eV in r²SCAN. A nearly gapless cell's index can be a fifth from the others'.", "check_against_measurements": {"summary": "Against measurements on chalcogenide films and glasses, this method's mean error, and its root-mean-square error in a change, were: density 3% low and 4% (32 cases, and 1 with no value); Young's modulus 14% low and 20% (32 cases); index 7% high and 11% (18 cases); dielectric constant κ 4% high and 24% (8 cases, and 2 with no value); Tauc gap 22% low and 29% (27 cases). Over amorphous materials of all sorts, they were 1% high and 2% for 50 bond lengths, and 1% high and 13% for 53 coordination numbers. Between like materials the Tauc gap did no better than predicting no change. There were too few cases to judge dielectric constant κ. No formation energy or thermal conductivity was compared.", "properties": {"density": {"bar": "met", "least_change_taken_as_resolved": "10%"}, "Young's modulus": {"bar": "missed, with an error in a change of 20%, against a bar of 13% and 44% for predicting no change", "least_change_taken_as_resolved": "22%"}, "refractive index": {"bar": "missed, with an error in a change of 11%, against a bar of 3.5% and 22% for predicting no change", "least_change_taken_as_resolved": "13%"}, "mean bond length": {"bar": "missed, with an error in a change of 2.7% among films, against a bar of 2% and 22% for predicting no change", "least_change_taken_as_resolved": "4%"}, "mean coordination number": {"bar": "missed, with an error in a change of 13% (15% among films), against a bar of 10% and 69% for predicting no change", "least_change_taken_as_resolved": "17%"}}, "failed": {"Tauc gap, between like materials": "an error in a change of 29%, against a bar of 9% and 24% for predicting no change"}}, "atoms_in_the_cell": {"Sb": 60, "Se": 36, "Sn": 6}, "density_g_per_cm3": 5.735, "youngs_modulus_gpa": 25.176, "mean_coordination": 2.882, "mean_bond_length_angstrom": 2.789, "formation_energy_ev_per_atom": -0.052, "bulk_modulus_gpa": 18.943, "shear_modulus_gpa": 9.846, "failures": [], "structure_from_the_learned_potential": {"cubic_cell_side_angstrom": 14.465, "positions_angstrom": {"Sb": [[1.694, 10.5, 12.261], [13.114, 0.977, 1.013], [3.267, 10.263, 8.714], [14.413, 0.293, 11.353], [1.852, 2.553, 11.327], [12.334, 5.066, 2.326], [4.444, 4.05, 4.454], [5.501, 6.222, 10.981], [8.919, 4.608, 8.606], [6.481, 3.283, 2.534], [13.326, 1.672, 8.67], [9.047, 0.894, 1.401], [13.891, 4.063, 10.796], [4.073, 12.609, 13.375], [2.833, 9.084, 3.768], [13.08, 12.279, 6.308], [8.071, 0.495, 8.937], [4.36, 1.435, 1.522], [7.351, 9.737, 7.938], [7.568, 4.303, 11.163], [3.387, 0.978, 7.123], [0.668, 14.343, 7.292], [2.602, 3.19, 8.646], [2.234, 6.786, 13.693], [4.919, 7.303, 2.249], [11.305, 14.138, 7.756], [1.036, 8.908, 7.365], [2.939, 5.172, 2.274], [6.436, 10.125, 14.25], [11.19, 9.952, 5.912], [0.888, 4.575, 6.836], [0.711, 13.693, 14.34], [12.748, 3.34, 6.268], [8.111, 9.098, 5.201], [7.679, 12.829, 5.604], [3.611, 14.342, 3.747], [3.203, 10.843, 1.467], [6.213, 5.345, 0.501], [2.638, 6.732, 5.797], [13.573, 9.47, 11.575], [7.775, 13.837, 11.581], [3.655, 12.15, 6.522], [4.352, 5.459, 8.416], [9.989, 10.194, 12.772], [11.803, 13.0, 10.393], [10.615, 8.063, 1.371], [1.491, 12.841, 2.606], [13.609, 10.978, 9.082], [2.2, 2.198, 4.776], [2.037, 1.779, 14.344], [6.389, 3.727, 7.293], [6.109, 14.049, 0.37], [5.197, 10.275, 4.847], [6.106, 1.506, 12.653], [5.633, 11.895, 11.016], [12.764, 13.145, 3.503], [10.607, 6.748, 4.04], [6.335, 6.689, 4.772], [4.097, 4.648, 13.017], [10.203, 1.432, 5.127]], "Se": [[13.685, 1.341, 4.906], [10.868, 13.822, 0.234], [1.005, 6.017, 3.803], [7.872, 7.225, 8.754], [8.16, 5.118, 3.851], [12.842, 2.073, 12.942], [1.19, 10.706, 5.42], [9.421, 11.958, 7.313], [3.853, 0.229, 11.717], [2.783, 8.215, 11.58], [6.816, 9.625, 11.708], [5.788, 11.833, 2.747], [7.615, 1.046, 5.464], [12.402, 11.124, 13.209], [0.634, 2.829, 1.74], [12.884, 7.923, 5.092], [7.894, 8.552, 1.503], [10.187, 13.595, 3.904], [9.918, 2.207, 9.7], [11.881, 10.763, 2.648], [10.378, 2.692, 2.807], [13.473, 7.247, 1.261], [6.036, 12.672, 7.664], [1.026, 9.957, 0.241], [5.996, 2.064, 9.293], [4.938, 8.616, 7.508], [8.879, 2.489, 13.813], [1.206, 12.861, 9.514], [10.468, 5.499, 0.467], [9.64, 11.519, 10.54], [0.165, 6.019, 8.998], [8.402, 11.862, 14.342], [11.473, 9.056, 8.399], [8.323, 6.414, 12.615], [14.431, 5.445, 13.032], [11.246, 5.777, 10.563]], "Sn": [[9.52, 7.843, 10.726], [10.447, 0.792, 12.35], [12.162, 6.958, 13.054], [8.478, 11.016, 2.7], [14.105, 9.227, 3.02], [12.017, 6.379, 8.028]]}}, "structure_relaxed_by_dft": {"cubic_cell_side_angstrom": 14.65, "positions_angstrom": {"Sb": [[1.685, 10.52, 12.395], [13.308, 1.088, 0.966], [3.374, 10.11, 8.709], [0.013, 0.433, 11.598], [1.815, 2.704, 11.556], [12.365, 4.988, 2.262], [4.332, 3.89, 4.642], [5.533, 6.257, 11.194], [9.012, 4.563, 8.818], [6.349, 3.13, 2.687], [13.553, 1.628, 8.774], [9.217, 0.735, 1.271], [13.974, 4.047, 10.819], [4.164, 12.793, 13.454], [2.927, 9.227, 3.804], [13.311, 12.537, 6.22], [8.042, 0.527, 9.111], [4.383, 1.174, 1.687], [7.577, 9.793, 7.794], [7.746, 4.485, 11.445], [3.675, 1.021, 7.485], [1.048, 14.466, 7.735], [2.544, 3.211, 8.841], [2.251, 6.851, 14.029], [4.968, 7.165, 2.392], [11.437, 14.256, 7.681], [1.101, 8.935, 7.22], [2.876, 5.141, 2.479], [6.617, 10.144, 14.365], [11.34, 10.337, 5.882], [0.927, 4.667, 6.926], [0.756, 14.048, 14.42], [12.942, 3.445, 6.629], [8.246, 8.878, 5.086], [7.542, 13.242, 5.702], [3.672, 14.232, 3.914], [3.186, 10.963, 1.376], [6.253, 5.251, 0.65], [2.769, 6.962, 5.845], [13.758, 9.506, 11.605], [7.904, 14.041, 11.789], [3.637, 12.192, 6.695], [4.316, 5.472, 8.669], [10.155, 10.412, 12.704], [12.079, 13.079, 10.338], [10.658, 8.063, 1.426], [1.494, 12.911, 2.585], [13.848, 11.008, 9.131], [2.307, 1.852, 5.055], [2.142, 1.912, 0.052], [6.44, 3.762, 7.559], [6.2, 14.098, 0.41], [5.309, 10.473, 4.907], [6.215, 1.464, 12.957], [5.803, 12.149, 11.128], [12.709, 13.269, 3.451], [10.66, 6.719, 4.11], [6.414, 6.579, 4.914], [4.142, 4.718, 13.268], [10.474, 1.701, 4.974]], "Se": [[13.223, 1.824, 4.635], [11.074, 13.945, 0.117], [1.015, 6.276, 3.945], [8.766, 7.454, 8.397], [8.221, 5.037, 3.918], [12.87, 2.452, 13.312], [1.241, 10.829, 5.254], [9.431, 12.277, 7.272], [3.894, 0.312, 11.983], [2.996, 8.295, 11.996], [7.049, 9.888, 11.733], [5.848, 11.91, 2.75], [7.58, 1.158, 5.694], [12.612, 11.273, 13.143], [0.597, 2.681, 1.979], [12.863, 8.163, 5.056], [7.931, 8.6, 1.604], [10.207, 13.944, 3.923], [10.012, 2.227, 9.712], [11.835, 10.906, 2.58], [10.209, 2.818, 2.571], [13.545, 7.282, 1.389], [6.024, 12.836, 7.851], [0.973, 10.089, 0.196], [6.134, 2.191, 9.669], [5.203, 8.551, 7.648], [8.962, 2.341, 13.86], [1.326, 13.257, 10.059], [10.626, 5.576, 0.348], [9.802, 11.829, 10.5], [0.063, 6.069, 9.003], [8.538, 11.859, 14.601], [11.746, 9.488, 8.408], [8.395, 6.696, 12.752], [0.081, 5.56, 13.122], [11.496, 6.056, 10.738]], "Sn": [[9.695, 8.029, 10.856], [10.792, 0.849, 12.444], [12.519, 7.124, 13.336], [8.498, 11.05, 2.777], [14.125, 9.44, 3.013], [11.967, 6.654, 8.114]]}}, "run_times": ["melt and quench on a learned NEP in LAMMPS, and an anneal on PET-MAD-S 1.6, 6 runs (98 to 102 atoms): 827 to 1,323 s each on 4 vCPUs (AMD EPYC, Intel Xeon).", "r²SCAN+rVV10 relaxation in VASP, 6 runs (98 to 102 atoms): 486 to 1,759 s each on 16 vCPUs (AMD EPYC, Intel Xeon).", "r²SCAN response to a field in VASP (98 atoms): 3,533 s on 16 vCPUs (AMD EPYC).", "r²SCAN+rVV10 force constants in VASP (98 atoms): 652 s on 16 vCPUs (AMD EPYC).", "r²SCAN+rVV10 elastic constants in VASP, 6 runs (98 to 102 atoms): 691 to 1,404 s each on 16 vCPUs (AMD EPYC, Intel Xeon).", "HSE06 levels in VASP, 4 runs (98 to 102 atoms): 233 to 308 s each on 16 vCPUs (AMD EPYC).", "r²SCAN optical spectrum in VASP, 4 runs (98 to 102 atoms): 434 to 625 s each on 16 vCPUs (AMD EPYC).", "r²SCAN response to a field in VASP, with no result, 3 runs: 92 to 13,082 s each on 16 vCPUs (AMD EPYC)."]}